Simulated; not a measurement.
{"formula": "SnSe5", "space_group": "C2/m", "property": "refractive index and optical absorption", "method": {"name": "r²SCAN+rVV10 by independent particles, moved to HSE06's gap, without excitons, local fields, phonons or spin–orbit coupling", "program": "dft", "known_error": "In our tests on 54 crystals with direct gaps over 1.2 eV, it missed the refractive index measured below the gap by 3% on average, while Abbe numbers were about a quarter too high, and absorption near the edge was often only half the measured."}, "notes": ["Local fields would lower the index and the absorption most for light polarised perpendicular to its layers. In our tests on four layered semiconductors, that index less the one within the layers was 0.2 to 0.6 too high, so a large birefringence may be half the real one, and a small one many times too small or of the wrong sign.", "Coordinates of k are in the reciprocal axes of the conventional cell."], "caution": "The crystal's structure or ground state is in some doubt; see the notes after the results.", "values": {"refractive_index_at_long_wavelengths": 4.04, "electronic_permittivity": 16.3, "refractive_index_at_589_nm": 5.66, "refractive_index_at_589_nm_by_polarisation": {"perpendicular to the ab plane": 5.52, "along a": 5.28, "along b": 6.26}, "birefringence_at_long_wavelengths": 0.488, "birefringence_at_589_nm": 0.976, "abbe_number": null, "onset_of_direct_absorption_at_1_per_μm_eV": 1.54, "onset_above_band_gap_eV": 0.76, "onset_of_direct_absorption_at_10_per_μm_eV": 1.77, "direct_absorption_at_589_nm_per_μm": 44, "efficiency_of_an_ideal_solar_cell_0.5_μm_thick_by_direct_absorption_percent": 12.6}, "structure": {"cell": {"a": 12.601, "b": 3.793, "c": 6.462, "beta": 100.25}, "sites": [["Sn", "2a", 0, 0, 0], ["Se", "2d", 0, 0.5, 0.5], ["Se", "4i", 0.127, 0, 0.3845], ["Se", "4i", 0.372, 0, 0.1244]], "relaxed_in": "r²SCAN+rVV10", "starting_structure": "a calculated one from the Open Quantum Materials Database"}, "ground_state": {"method": "r²SCAN+rVV10", "program": "dft", "energy_above_hull_meV_per_atom": 102, "magnetic_order": "none"}, "notes_on_the_results": {"notes": ["Every transition is moved up by 0.34 eV, which makes the least direct gap 1.30 eV, as in HSE06. The band gap in HSE06 is 0.78 eV, and without phonons nothing is absorbed between the two.", "The transition across r²SCAN+rVV10's least direct gap, at the zone-boundary point k = (1, 0, −0.5), is forbidden or nearly so: its Kane energy 2|p|²/m is under 0.01 eV. The first transition at that point whose mean Kane energy is 1 eV or more lies 0.31 eV higher.", "Some polarisation reaches 1 per μm at 1.49 eV, and at 1.71 eV all of them do, a spread of 0.22 eV. The first polarisation lies at 5° from c and the last nearly perpendicular to the bc plane, 89° apart.", "Up to 8 eV, the mean ε₂, smoothed, has peaks of 25 at 2.3 eV, 26 at 3.1 eV and 7.8 at 6.3 eV.", "Light of 589 nm lies above the direct gap, so the index there is the real part of a complex one, which we haven't tested and which can change fast with the wavelength. The mean index doesn't rise from 656 nm to 486, where it is 5.78 and 4.43, so it has no Abbe number.", "Sunlight (AM1.5G) offers 56.0 mA/cm² above the band gap of 0.78 eV, of which a film 500 nm thick on a mirror, with no reflection at its front, absorbs 28.6 by direct transitions. With only the radiative loss of a perfect absorber with that gap, a film's efficiency would be 12.6%. With so indirect a gap a real film also absorbs with a phonon's help, as silicon does, and could be far more efficient.", "The onsets share the error of HSE06's gap. In our tests on 27 semiconductors to which it gave under 1 eV, HSE06 missed the measured gap by 0.2 eV on average.", "The remaining notes are on the crystal's structure and ground state.", "The crystal's relaxation began in space group P-1 with 6 atoms in the primitive cell, and ended within 0.03 Å of the higher symmetry of space group C2/m.", "In r²SCAN+rVV10, a gap as narrow as this crystal's is often half the real one, or less."]}, "run_times": {"this_property": ["HSE06 single point with band energies (6 atoms, 96 k-points, bands at 11 k-points): 28 s on 16 vCPUs (AMD EPYC).", "r²SCAN+rVV10 single point with independent-particle optics, 2 runs (6 atoms, 240 k-points): 11 s (1 k-point for the optics, 10 empty bands) and 1.9 min (29 empty bands) on 16 vCPUs (AMD EPYC).", "Together these used 41 vCPU-minutes."]}}